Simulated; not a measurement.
{"formula": "InGeWO6", "space_group": "P4_2nm", "property": "electronic permittivity and Born charges", "method": {"name": "HSE06 perturbation theory, with the ions held, on the structure from r²SCAN+U (U = 3 eV on W), in its magnetic order", "program": "dft", "known_error": "In our tests of HSE06 on 15 magnetic insulators, beside four in which it gave no value or didn't finish, the electronic permittivity was typically 6% from the measured one, and no crystal's mean error was much over 10%, except in two compounds of Eu, whose values were 20 and 51% too high, but no tested crystal had a moment on a 4d or 5d metal."}, "notes": ["The indices and the reflectance, at normal incidence, hold well below the gap and above the vibrations, and the polarisability is by Clausius and Mossotti's relation. A single permittivity is a mean over directions, and the single index and the reflectance follow from the mean electronic permittivity. The principal indices are listed lowest first, and the birefringence is their spread.", "Tensors have x along a and y in the plane of a and b, and a Born tensor is that of the atom at its site's listed position, with a row for each direction of the field. An element's sites are numbered in the structure's order.", "The structure's stability wasn't tested in HSE06.", "The values leave out spin–orbit coupling.", "The remaining notes are on the crystal's structure and ground state.", "The gap in r²SCAN+U may be too narrow, but a U on Mo or W can also open a gap in a crystal that is really a metal.", "The magnetic orders were compared without spin–orbit coupling, which is strong on W, and can change which is lowest.", "r²SCAN+U can choose the wrong magnetic order, or give one to a crystal that really has none.", "A U can give moments to a compound with one d electron that really has none, as it does the metal SrVO₃, and VO₂, whose ions really pair."], "caution": "Some of these results are doubtful; see the notes after them.", "structure": {"cell": {"a": 4.609, "c": 9.372}, "sites": [["In", "2a", 0, 0, 0], ["Ge", "2a", 0, 0, 0.3343], ["W", "2a", 0, 0, 0.6657], ["O", "4c", 0.1799, 0.1799, 0.4962], ["O", "4c", 0.2047, 0.2047, 0.1841], ["O", "4c", 0.2117, 0.2117, 0.825]], "relaxed_in": "r²SCAN+U (U = 3 eV on W)", "starting_structure": "a calculated one from the Alexandria database"}, "values": {"electronic_permittivity": 4.81, "refractive_index": 2.19, "principal_refractive_indices": [2.141, 2.141, 2.293], "birefringence": 0.152, "reflectance_below_the_gap": 0.14, "electronic_polarisability_Å3_per_formula_unit": 13.3, "electronic_permittivity_tensor": [[4.58, 0, 0], [0, 4.58, 0], [0, 0, 5.26]], "born_charges_e": [{"site": "In", "mean": 3.64, "tensor": [[3.58, -0.23, 0], [-0.23, 3.58, 0], [0, 0, 3.76]]}, {"site": "Ge", "mean": 4.74, "tensor": [[4.68, -0.33, 0], [-0.33, 4.68, 0], [0, 0, 4.86]]}, {"site": "W", "mean": 6.4, "tensor": [[6.33, -1.53, 0], [-1.53, 6.33, 0], [0, 0, 6.54]]}, {"site": "O1", "mean": -2.28, "tensor": [[-1.98, -0.59, 0.52], [-0.59, -1.98, 0.52], [0.54, 0.54, -2.9]]}, {"site": "O2", "mean": -2.72, "tensor": [[-3.08, -1.72, 0.29], [-1.72, -3.08, 0.29], [0.2, 0.2, -1.99]]}, {"site": "O3", "mean": -2.39, "tensor": [[-2.23, -0.82, -0.62], [-0.82, -2.23, -0.62], [-0.71, -0.71, -2.69]]}]}, "ground_state": {"method": "r²SCAN+U", "program": "dft", "energy_above_hull_meV_per_atom": 35, "magnetic_order": "antiferromagnetic"}, "notes_on_the_results": {"notes": ["Those differ slightly, which adds to the error of any difference between the runs, and can by itself fail a check.", "The field's k-mesh was a little too coarse. So HSE06's response is corrected by half of the change that PBEsol+U shows from that mesh to a converged one, since HSE06's electronic permittivity changed by about that share in our tests. Uncorrected, the mean electronic permittivity is 4.79."]}, "run_times": {"this_property": ["HSE06 single point (18 atoms, 32 k-points, spin-polarised): 1.9 min on 16 vCPUs (AMD EPYC).", "HSE06 DFPT permittivity and Born charges with their ground state (18 atoms, 32 k-points, spin-polarised): 8.7 min on 32 vCPUs (Intel Xeon).", "PBEsol+U single point, 5 runs (18 atoms, spin-polarised): from 9 s (32 k-points, light settings) to 34 s (192 k-points) on 4 vCPUs, summing to 94 s.", "PBEsol+U search for the lowest filling of the orbitals, 2 runs (18 atoms, 16 k-points, spin-polarised, light settings): 11 to 39 s each on 4 vCPUs.", "PBEsol+U single point with band energies, 3 runs (18 atoms, 192 k-points, spin-polarised): from 23 s to 44 s (both of those: bands at 53 k-points) on 16 vCPUs, summing to 91 s.", "PBEsol+U DFPT permittivity and Born charges with their ground state (18 atoms, 32 k-points, spin-polarised): 51 s on 16 vCPUs (AMD EPYC).", "PBEsol+U DFPT permittivity and Born charges with their ground state (18 atoms, 64 k-points, further k-points of its own for the field's response, spin-polarised): 38 s on 16 vCPUs (AMD EPYC).", "Together these used 6.1 vCPU-hours."]}}